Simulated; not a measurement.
{"formula": "NiRh3", "space_group": "I4/mmm", "property": "plasma frequency and Fermi velocity", "method": {"name": "r²SCAN", "program": "The DFT code and BoltzTraP2 26.3.1", "known_error": "In our tests on 28 metals, its plasma frequencies missed the measured ones by 13% in the median and were mostly too high, most of all in the magnets Fe and FeSn, at 1.7 and 2.6 times the measured."}, "notes": ["BoltzTraP2 interpolated the bands from 2266 irreducible k-points. The sums over the Fermi surface are at 300 K, without spin–orbit coupling. The plasma frequency is Drude's, unscreened. All electrons are taken to have one mean free path λ, which isn't calculated. Correlations that make electrons heavier are left out.", "These are the figures of the magnetic order that is given, and can change much with that order.", "The remaining notes are on the crystal's structure and ground state.", "r²SCAN can give a metal moments that are too large, or that the real one lacks, and can choose the wrong order."], "structure": {"cell": {"a": 3.737, "c": 7.485}, "sites": [["Ni", "2a", 0, 0, 0], ["Rh", "2b", 0, 0, 0.5], ["Rh", "4d", 0, 0.5, 0.25]], "relaxed_in": "r²SCAN", "starting_structure": "a calculated one from the Open Quantum Materials Database"}, "values": {"plasma_frequency_eV": 6.32, "rms_fermi_velocity_1e5_m_per_s": 4.41, "resistivity_times_mean_free_path_1e-16_ohm_m2": 5.97, "lowest_plasma_frequency_eV": 5.55, "highest_plasma_frequency_eV": 6.68, "resistivity_times_mean_free_path_along_best_axis_1e-16_ohm_m2": 5.6, "resistivity_times_mean_free_path_along_worst_axis_1e-16_ohm_m2": 6.85, "spin_polarisation_of_current_percent": -35}, "ground_state": {"method": "r²SCAN", "program": "dft", "energy_above_hull_meV_per_atom": 16, "magnetic_order": "ferromagnetic"}, "notes_on_the_results": {"notes": ["The plasma frequency is 6.68 eV in the ab plane and 5.55 along c, with a root mean square of 6.32.", "The resistivity times λ is 5.60 × 10⁻¹⁶ Ω m² in the ab plane and 6.85 along c, with a harmonic mean of 5.97.", "The mean plasma frequency is 3.60 eV for the majority spin and 5.20 eV for the minority spin, which add in squares. In these sums the two spins have 0.33 and 0.70 states per eV and atom, with root-mean-square velocities of 4.43 and 4.40 × 10⁵ m/s. With one relaxation time, the current's spin polarisation is 35%, in favour of the minority spin."]}, "run_times": {"this_property": ["r²SCAN single point with band energies, 9 runs (4 atoms, 3,888 k-points, spin-polarised): from 10 s (bands at 153 k-points) to 15 s (bands at 755 k-points) on 16 vCPUs (AMD EPYC), summing to 1.9 min.", "BoltzTraP2, band interpolation and Boltzmann transport, 4 runs (4 atoms): from 19 s (13 bands, 153 irreducible k-points) to 52 s (14 bands, 2,266 irreducible k-points) on 4 vCPUs (AMD EPYC), summing to 1.9 min.", "Together these used 37 vCPU-minutes."]}}